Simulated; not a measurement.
{"formula": "YScO3", "space_group": "Pnma", "property": "point defect", "of": {"defect": "interstitial H"}, "method": {"name": "HSE06 supercell at one k-point, with the atoms held where r²SCAN left them after a search in PBEsol, and corrected for its size", "program": "VASP 6.6.1, with our DFT code for the band gap and the permittivities, and pydefect 0.10.1 for the correction", "known_error": "Hydrogen's levels were 0.09 eV from measured ones on average in eight semiconductors, though in wide gaps it came out deep where a shallow state is also seen."}, "notes": ["Charges from +1 to −3 were calculated, in a supercell of 80 atoms whose images lie 10.8 Å apart. There, at one mean-value k-point, away from Γ, VASP relaxed 19 defect structures with PBEsol, and then, with r²SCAN, the best at each charge that the defect held. A relaxation stops, often at its first step in the second functional, once it is predicted to gain under 4 meV more in the first or 8 meV in the second, and that gain is counted. One that runs out of steps may have up to 50 meV left. The size correction (after Kumagai and Oba) uses a static permittivity of 21 to 34 by axis.", "The study in r²SCAN has these doubts. A charge more negative than −1 would be unusual for this defect, and isn't counted. Its last electrons may be trapped on the host's atoms beside it. Whether a charge more negative than −1 is stable isn't known, since that turns on an energy that this method can't give. The hybrid ran only on its structures, so a level beside a charge of −2 isn't settled here either.", "Only its likeliest places were calculated, so a lower one may have been missed. Only the nearest neighbours are listed, so longer bonds may be left out.", "The remaining notes are on the crystal's structure and ground state.", "The gap in r²SCAN is typically 20 to 30% too narrow, by our tests."], "caution": "Some of these results are doubtful; see the notes after them.", "structure": {"cell": {"a": 5.712, "b": 7.911, "c": 5.421}, "sites": [["Y", "4c", 0.0631, 0.25, 0.4803], ["Sc", "4a", 0, 0, 0], ["O", "4c", 0.4433, 0.25, 0.6292], ["O", "8d", 0.1939, 0.5677, 0.691]], "relaxed_in": "r²SCAN", "starting_structure": "a calculated one from the Materials Project"}, "values": {"host_band_gap_eV": 6.33, "stable_charges": [1, -1], "further_charges_may_be_stable": true, "transition_levels": [{"charges": "+1/-1", "above_valence_band_eV": 4.1, "below_conduction_band_eV": 2.23}]}, "ground_state": {"method": "r²SCAN", "program": "our DFT code", "energy_above_hull_meV_per_atom": 15, "magnetic_order": "none"}, "notes_on_the_results": {"notes": ["VASP then ran HSE06 on five of the defect's structures and on the perfect cell, with the atoms held. Those are the states that were stable in r²SCAN or might become so, and the hybrid hasn't tested any other charge. The valence-band top is the perfect cell's highest level, moved by r²SCAN's step from its k-point to the true top, and the gap of 6.3 eV is HSE06's by our DFT code.", "As the Fermi level rises through the gap, the defect's charge seems to go from +1 to −1, then −2, then −3. (+1/−1) lies 4.10 eV above the valence-band top and 2.23 eV below the conduction-band bottom. It takes more than one electron at once (negative U), and there the charge 0 lies 1.54 eV higher. (−1/−2) isn't settled, and came out 5.82 eV above the valence-band top and 0.51 eV below the conduction-band bottom. (−2/−3) isn't settled, and came out 6.19 eV above the valence-band top and 0.14 eV below the conduction-band bottom.", "Counting from the valence-band top, the study from r²SCAN's energies, in the same gap, has (+1/−1) at 4.03 eV; (−1/−2) at 5.63 eV; (−2/−3) at 5.94 eV. Not all of that study's levels are settled.", "At a charge of +1, it has 1 O at 0.99 Å. At a charge of −1, it has 2 Sc at 2.09 to 2.14 Å, 2 Y at 2.14 to 2.42 Å and 3 O at 2.16 to 2.22 Å. At a charge of −2, with one unpaired electron and 67% of the atoms' spin on one Sc and one Y, it has 2 Sc at 2.00 Å, 3 O at 2.19 to 2.26 Å and 2 Y at 2.22 to 2.40 Å, and one O atom has moved 0.7 Å away from it. At a charge of −3, it has 2 Sc at 1.95 to 2.00 Å, 3 O at 2.17 to 2.34 Å and 2 Y at 2.33 Å, and one O atom has moved 0.8 Å away from it.", "That near the conduction-band bottom, and at so high a charge, (−2/−3) may not lie in the gap at all, given the error of the correction for the cell's size.", "HSE06 often makes so wide a gap too narrow, by a few tenths of an eV or, in the widest, by over 2 eV, so levels may lie further from one edge or both than is given, and one just inside the true gap may be missed."]}, "run_times": {"this_property": ["Our DFT code, r²SCAN single point (20 atoms, 36 k-points): 6 s on 4 vCPUs (AMD EPYC).", "Our DFT code, HSE06 single point with band energies (20 atoms, 24 k-points, bands at 1 k-point): 37 s on 16 vCPUs (AMD EPYC).", "Our DFT code, r²SCAN single point with band energies (20 atoms, 90 k-points, bands at 4 k-points): 14 s on 4 vCPUs (AMD EPYC).", "Our DFT code, r²SCAN DFPT Γ-point phonons, permittivity and Born charges with their ground state (20 atoms, 36 k-points, further k-points of its own for the field's response): 38 s on 16 vCPUs (AMD EPYC).", "pydefect, finite-size charge corrections, 25 runs: 2 to 4 s each on 4 vCPUs, summing to 59 s.", "Its runs, timed or not, include those on the perfect crystal, and the semilocal search for the defect's structures."]}}